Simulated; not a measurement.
{"formula": "Ca2Ni3PtSi4", "space_group": "P-4m2", "property": "electric field gradients and quadrupole couplings", "method": {"name": "r²SCAN", "program": "dft", "known_error": "In our tests on 74 crystals, 83 quadrupole couplings of various elements lay typically 10% from the measured ones, and within 25% four times in five, though small ones can be far off."}, "notes": ["Spin–orbit coupling is left out, which can move the gradients at and beside Pt. In our tests it moved some heavy elements' by next to nothing, and Bi's in Bi₂Se₃ by over half."], "caution": "Some of these results are doubtful; see the notes after them.", "values": {"sites": null}, "structure": {"cell": {"a": 3.973, "c": 9.766}, "sites": [["Ca", "2g", 0, 0.5, 0.2583], ["Ni", "1a", 0, 0, 0], ["Ni", "2g", 0, 0.5, 0.624], ["Pt", "1b", 0.5, 0.5, 0], ["Si", "1c", 0.5, 0.5, 0.5], ["Si", "1d", 0, 0, 0.5], ["Si", "2g", 0, 0.5, 0.8621]], "relaxed_in": "r²SCAN", "starting_structure": "a calculated one from the Alexandria database"}, "ground_state": {"method": "r²SCAN", "program": "dft", "energy_above_hull_meV_per_atom": 12, "magnetic_order": "none"}, "notes_on_the_results": {"notes": ["The gradients are for atoms at rest. Vzz is the tensor's principal value of largest size, in 10²¹ V/m², and η its asymmetry. A site's number counts its element's sites in the structure's order. None is given as a value, since a gradient at Pt didn't settle.", "The gradient at Pt didn't settle, since its Vzz of about +0.31 changes by 0.13 on a coarser mesh of k-points.", "Vzz at other sites: Ca +0.99, Ni1 +0.50, Ni2 −1.25, Si1 −3.22, Si2 −3.21, Si3 −1.36.", "At another element's site that isn't called unsure, a coarser mesh of k-points may change the gradient by up to a quarter, or by 0.04 × 10²¹ V/m² where it is small."]}, "run_times": {"this_property": ["r²SCAN single point with electric field gradients, 2 runs (10 atoms, 800 eV cutoff): 39 s (1,280 k-points) and 67 s (2,560 k-points) on 16 vCPUs (AMD EPYC)."]}}